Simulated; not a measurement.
{"formula": "Sn2O(CN2)", "space_group": "Pccn", "property": "point defect", "of": {"defect": "interstitial N"}, "method": {"name": "DD-RSH-CAM supercell at one k-point, with the atoms held where r²SCAN left them after a search in PBEsol, and corrected for its size", "program": "VASP 6.6.1, with our DFT code for the band gap and the permittivities, and pydefect 0.10.1 for the correction"}, "notes": ["Charges from −1 to −3 were calculated, in a supercell of 96 atoms whose images lie 11.1 Å apart. There, at one mean-value k-point, away from Γ, VASP relaxed twelve defect structures with PBEsol, and then, with r²SCAN, the best at each charge that the defect held. A relaxation stops, often at its first step in the second functional, once it is predicted to gain under 4 meV more in the first or 8 meV in the second, and that gain is counted. One that runs out of steps may have up to 50 meV left. The size correction (after Kumagai and Oba) uses a static permittivity of 12 to 69 by axis.", "VASP then ran DD-RSH-CAM on four of the defect's structures and on the perfect cell, with the atoms held. Those are the states that were stable in r²SCAN or might become so, and the hybrid hasn't tested any other charge. The valence-band top is the perfect cell's highest level, moved by r²SCAN's step from its k-point to the true top, and the gap of 2.5 eV is DD-RSH-CAM's by our DFT code. These values leave out spin–orbit coupling, which hardly changes the ground state's gap. DD-RSH-CAM's share of exact exchange falls from 100% at short range to 18% at long range, which is the inverse of the crystal's electronic permittivity, and is half way between at 0.4 Å.", "Only its likeliest places were calculated, so a lower one may have been missed. Only the nearest neighbours are listed, so longer bonds may be left out.", "In our tests on nine oxides of Zn, Cd or main-group metals, DD-RSH-CAM's gap was always wider than the measured one, by 0.7 eV on average. So this gap may be too wide, and levels may lie nearer one edge or both than is given.", "The remaining notes are on the crystal's structure and ground state.", "The gap in r²SCAN is typically 20 to 30% too narrow, by our tests."], "structure": {"cell": {"a": 5.46, "b": 13.506, "c": 5.561}, "sites": [["Sn", "8e", 0.0476, 0.1505, 0.4651], ["C", "4a", 0, 0, 0], ["O", "4c", 0.25, 0.25, 0.2504], ["N", "8e", 0.1231, 0.0665, 0.0874]], "relaxed_in": "r²SCAN", "starting_structure": "a calculated one from the Materials Cloud three-dimensional crystals database, as copied in the data set Massive Atomic Diversity"}, "values": {"host_band_gap_eV": 2.47, "stable_charges": null, "transition_levels": [{"charges": "0/-1", "above_valence_band_eV": null, "below_conduction_band_eV": null}, {"charges": "-1/-3", "above_valence_band_eV": null, "below_conduction_band_eV": null}]}, "ground_state": {"method": "r²SCAN", "program": "our DFT code", "energy_above_hull_meV_per_atom": 78, "magnetic_order": "none"}, "notes_on_the_results": {"notes": ["The study in r²SCAN has these doubts. A separate search, for the crystal's doping limits, found this defect lower, with a formation energy at the valence-band top of 2.41 eV at a charge of +1. So which charges are stable isn't settled, nor is any level or energy that this undercuts. No charge more positive than −1 was calculated. The defect may rearrange again to take more carriers, so which of those are stable isn't known. The hybrid ran only on its structures, so a level beside a charge of +1, 0 and −1 isn't settled here either.", "As the Fermi level rises through the gap, the defect's charge seems to go from 0 to −1, then −3. (0/−1) isn't settled: at a charge of 0, its hole might trap itself in so polar a crystal, and no distortion that would trap it was calculated. (−1/−3) isn't settled, and came out 1.29 eV above the valence-band top and 1.18 eV below the conduction-band bottom. It takes more than one electron at once (negative U), and there the charge −2 lies 0.26 eV higher. It isn't known whether the defect can turn positive.", "Counting from the valence-band top, the study from r²SCAN's energies, in HSE06's gap of 2.0 eV, has (0/−1) not settled; (−1/−3) at 0.94 eV. That puts (−1/−3) 1.06 eV below HSE06's conduction-band bottom. Not all of that study's levels are settled.", "At a charge of −3, it has 4 Sn at 2.19 Å. At a charge of −1, it has 3 Sn at 2.01 to 2.38 Å."], "on_the_method": {"known_error": "This sort of defect wasn't checked systematically, but donors' levels deeper than 0.1 eV were 0.4 eV from measured ones on average, and anion vacancies' 0.2 eV."}}, "run_times": {"this_property": ["Our DFT code, r²SCAN DFPT permittivity and Born charges with their ground state (24 atoms, 40 k-points, further k-points of its own for the field's response): 41 s on 16 vCPUs (AMD EPYC).", "Our DFT code, RPA@r²SCAN dielectric matrix at one q-point with its ground state (24 atoms, 2 k-points, 1,711 empty bands, 150 eV screening cutoff): 64 s on 16 vCPUs (AMD EPYC).", "Our DFT code, DD-RSH-CAM single point (24 atoms, 24 k-points): 2.4 min on 16 vCPUs (AMD EPYC).", "Our DFT code, DD-RSH-CAM's screened stand-in single point with band energies (24 atoms, 24 k-points, bands at 3 k-points): 3.5 min on 16 vCPUs (AMD EPYC).", "Our DFT code, r²SCAN single point (24 atoms, 24 k-points): 17 s on 4 vCPUs (AMD EPYC).", "Our DFT code, HSE06 single point with band energies (24 atoms, 24 k-points, bands at 3 k-points): 3.6 min on 16 vCPUs (AMD EPYC).", "Our DFT code, r²SCAN single point with band energies (24 atoms, 64 k-points, bands at 4 k-points): 27 s on 4 vCPUs (AMD EPYC).", "Our DFT code, r²SCAN DFPT Γ-point phonons, permittivity and Born charges with their ground state (24 atoms, 40 k-points, further k-points of its own for the field's response): 1.8 min on 16 vCPUs (AMD EPYC).", "Our DFT code, r²SCAN DFPT Γ-point phonons with their ground state (24 atoms, 168 k-points): 3.5 min on 16 vCPUs (AMD EPYC).", "pydefect, finite-size charge corrections, 24 runs: 2 to 5 s each on 4 vCPUs, summing to 66 s.", "Its runs, timed or not, include those on the perfect crystal, and the semilocal search for the defect's structures."]}}